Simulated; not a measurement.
{"formula": "TiN", "space_group": "Fm-3m", "property": "the phonon spectrum, its stability, and the vibrational entropy and zero-point energy", "method": {"name": "harmonic phonons, starting from the crystal as relaxed in r²SCAN", "program": "dft", "settings": {"functional": "r2SCAN"}, "run_in": "r²SCAN", "by_quantity": ["standard entropy: r²SCAN, harmonic, at 298 K", "heat capacity: r²SCAN, harmonic, at constant volume, at 298 K", "highest phonon at Γ without LO–TO splitting: r²SCAN, harmonic"], "in_general": "Force constants come from frozen waves, after relaxing the crystal again if the functional is another, and the LO–TO splitting from Born charges. Anharmonicity is left out, so a structure that heat keeps stable can have imaginary modes. Soft modes depend strongly on the cell, and therefore on the functional. Nine in ten simple crystals' entropies lie within 6% of measured ones (76 tests; CRC Handbook; Robie and Hemingway, 1995). The DFT code gives the forces and Born charges. Our own scripts find the force constants and frequencies at the calculated wavevectors. phonopy interpolates between them, and the scripts sum over its modes."}, "notes": ["Harmonic phonons with r²SCAN, by frozen waves at 8 distinct wavevectors, interpolated by phonopy from a superlattice that is at least 11 Å across. The electrons are smeared by 0.15 eV, which weakens any anomaly that comes from the Fermi surface.", "Dispersion: every mode's frequency in cm⁻¹ along three lines from Γ, in the reciprocal axes of the conventional cell, up to the wave that doubles the primitive cell. A point with * is interpolated."], "values": {"has_no_imaginary_phonon_by_r²SCAN": true, "lowest_optical_phonon_at_Γ_(negative_if_imaginary)_by_r²SCAN_in_cm⁻¹": 522, "highest_phonon_at_Γ_without_the_LO_shift_by_r²SCAN_in_cm⁻¹": 522, "lowest_phonon_among_the_waves_that_double_the_cell_(negative_if_imaginary)_by_r²SCAN_in_cm⁻¹": 187, "most_imaginary_phonon_(negative_or_0_if_there_is_none)_by_r²SCAN_in_cm⁻¹": 0, "top_of_the_phonon_spectrum_by_r²SCAN_in_cm⁻¹": 601, "mean_phonon_frequency_by_r²SCAN_in_cm⁻¹": 393, "ratio_of_the_lowest_phonon_gap's_upper_edge_to_its_lower_(1_if_there_is_no_gap)_by_r²SCAN": 1.68, "zero-point_energy_by_r²SCAN_in_meV_per_atom": 73.2, "vibrational_entropy_at_298_K_by_r²SCAN_in_J/(K·mol_of_atoms)": 15.2, "harmonic_heat_capacity_at_298_K_by_r²SCAN_in_J/(K·mol_of_atoms)": 18.3}, "structure": {"cell": {"a": 4.232}, "sites": [["Ti", "4a", 0, 0, 0], ["N", "4b", 0.5, 0.5, 0.5]], "relaxed_in": "r²SCAN", "starting_structure": "a measured one from the Crystallography Open Database"}, "notes_on_the_results": {"notes": ["Stability: no mode is imaginary at the wavevectors that were calculated, and the interpolation finds none between them, though it can miss a weak instability to a uniform strain.", "At Γ the optical modes are at 522 (×3) cm⁻¹. The whole spectrum's top is 601 cm⁻¹.", "On the zone's boundary, where a wave doubles the cell, the lowest mode at each point is 187 cm⁻¹ at L and 265 cm⁻¹ at X. The softest has 100% of its kinetic energy on Ti, and moves the atoms mostly across the wavevector. Ti moves furthest.", "Branches, with each element's share of their kinetic energy: 3 from 0 to 309 cm⁻¹ (95% Ti); 3 from 518 to 601 cm⁻¹ (95% N). The gap between them is 209 cm⁻¹ wide, and the frequency of its upper edge is 1.68 times that of its lower edge.", "The mean frequency is 393 cm⁻¹. By element it is 253 for Ti and 534 for N. At 298 K the root-mean-square displacement along one axis is 0.057 Å for Ti and 0.057 Å for N.", "The zero-point energy is 73.2 meV per atom, and the vibrational free energy, with it, is 55 meV per atom at 298 K, −17 at 600 K and −168 at 1000 K. At 298 K the entropy is 15.2 and the heat capacity at constant volume 18.3 J/(K·mol of atoms), which is 73% of 3R. These leave out anharmonicity, thermal expansion and the electrons' part.", "Along (ζ, 0, 0), ζ = 0: 0 (×3), 522 (×3); ζ = 1/4*: 109 (×2), 189, 525 (×2), 547; ζ = 1/2: 202 (×2), 256, 522 (×2), 568; ζ = 3/4*: 262 (×2), 281, 533 (×2), 573; ζ = 1: 265 (×2), 309, 538 (×2), 566.", "Along (ζ, ζ, 0), ζ = 0: as above; ζ = 1/4*: 142, 164, 249, 527, 536, 554; ζ = 1/2: 163, 262, 262, 518, 534, 581; ζ = 3/4*: 228, 285, 286, 540, 551, 561; ζ = 1: 265 (×2), 309, 538 (×2), 566.", "Along (ζ, ζ, ζ), ζ = 0: as above; ζ = 1/8*: 101 (×2), 178, 530 (×2), 537; ζ = 1/4: 175 (×2), 290, 538 (×2), 561; ζ = 3/8*: 194 (×2), 291, 539 (×2), 588; ζ = 1/2: 187 (×2), 263, 540 (×2), 601."]}, "run_times": {"this_calculation": ["r²SCAN single point (2 atoms, 24×24×24 k-mesh): 4 s on 4 vCPUs (Intel Xeon).", "r²SCAN single point, 11 runs: from 14 s (2 atoms, 24×24×24 k-mesh) to 2.1 min (8 atoms, 3,456 k-points) on 16 vCPUs (Intel Xeon), summing to 8.7 min.", "phonopy, phonon spectrum and thermal properties from given force constants (2 atoms): 2 s on 4 vCPUs (Intel Xeon).", "phonopy, phonon dispersion from given force constants (2 atoms): 1 s on 4 vCPUs (Intel Xeon).", "Together these used 2.3 vCPU-hours."]}}